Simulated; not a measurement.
{"material": "amorphous SiO₂/largely crystalline HfO₂ with an oxide layer of 75% Sr and 25% Ge", "family": "dipole layers between amorphous silica and largely crystalline hafnia", "design": {"dopant": "Ge", "codopant": "Sr", "share": 75}, "added_cations_1e14_per_cm2": {"Ge": 1.81, "Sr": 5.44}, "method": "Learned potentials made this structure. NEP89 quenched the two films, and PET-MAD relaxed them, and then, with every mass set to 25 u, melted the middle of the stack at 5000 K, held it at 3200 K for 4.5 ps, cooled it to 1400 K in 9 ps and then to 100 K, and relaxed it. r²SCAN at 500 eV (PAW, Γ point, dipole correction) then relaxed it for up to 12 steps, towards 0.12 eV/Å. Atoms tagged 0 stayed where the potentials put them, and those tagged 2 moved as one body. The undoped stacks' and crystalline oxides' values were calculated beforehand in the DFT code, with the same PAW files. A threshold shift is the vacuum step of a blank, which is the same stack with a layer of HfO₂, less this stack's.", "check_against_measurements": "This method missed its check: for six elements, differences between mean shifts were 0.32 V off, where 0.25 was allowed and predicting no change gives 0.44. That supports a large change's direction, and not its size. The other quantities are unchecked. No measured shift was compared for Ge. Measured with Sr alone, in other stacks: the most negative of five caps of unknown dose (Kirsch et al., Applied Physics Letters, 2008), whose shifts were 0.25 to 0.6 V in size (Sivasubramani et al., VLSI Symposium 2007).", "limits": "There is no silicon channel, gate metal or fixed charge, and the layer was put at the interface by hand. The potentials have no explicit long-range electrostatics. PET-MAD's energies favour large dipoles more than r²SCAN's do, so it probably exaggerates differences between layers. The slab's free faces can set its gap. The melt's height is fixed by an assumed volume for each oxide, which the added thickness mostly repeats.", "note": "This is one small glass. Its step scatters from glass to glass by 0.6 to 1.2 V, depending on the layer, so only the mean of many is a prediction. A state's shares are as the DFT code divides it among the atoms, and another division would give other shares.", "zero_of_the_shifts": "The blank only adds HfO₂ to HfO₂, which should shift nothing, yet its vacuum step lies 0.26 ± 0.05 V from that of the stack with no layer, for an unknown cause. So the zero of these shifts is unsure by about that much, and those from the blank were mostly more negative than the measured ones.", "threshold_shift_of_all_cells_V": {"mean": -0.923, "standard_error": 0.083, "cells": 128, "mean_from_the_stack_with_no_layer": -0.659}, "r2SCAN": {"vacuum_step_hafnia_less_silica_eV": -0.474, "slab_gap_eV": 3.224, "highest_filled_state_shares": {"Si": 0.04, "O": 0.95, "Hf": 0.0, "Sr": 0.01, "Ge": 0.0}, "lowest_empty_state_shares": {"Si": 0.05, "O": 0.58, "Hf": 0.17, "Sr": 0.05, "Ge": 0.15}, "threshold_shift_V": 0.078, "largest_force_left_eV_per_angstrom": 0.082, "dopants": {"Ge": {"effective_coordination_number": 4.37, "oxygen_bond_angstrom": 1.798, "share_of_its_oxygens_on_Si": 0.75, "share_of_its_oxygens_on_Hf": 0.25}, "Sr": {"effective_coordination_number": 5.59, "oxygen_bond_angstrom": 2.525, "share_of_its_oxygens_on_Si": 0.67, "share_of_its_oxygens_on_Hf": 0.48}}, "Si_O_Si_bridges": 39, "oxygens_on_one_Si": 19, "O_O_bonds": 0}, "structure_from_the_learned_potentials": {"cell_angstrom": [10.5, 10.5, 30.0], "elements": "Si O O Si Si Si Si O O Si Si O Si O O O O O O Si O O Si O O O O Si O Si O Si O O O O O O Si O O O Si O Si O Si Si O Si O Si Si O O Si O O O O O O O Si O Si O O O O O O O O O O Hf O O O O O O Hf Hf O Hf Hf Hf Hf O Hf O O Hf Hf Hf O O O O O O Hf Hf O O O O O O O Hf O O Hf O O O O O Hf O Hf O O O O O O O Hf O Hf O Hf Hf O O O Hf O Hf Hf O Sr O Sr O O Sr Sr O O Ge Sr O O Ge Sr O O", "tags": "111001111100101010001101100110101000101010111000011100101001101101110101111211211211111112111211211121221121112122111221211122121221121121112211111111111111111111", "positions_angstrom": [[3.508, 0.954, 14.567], [4.131, 4.598, 10.64], [2.251, 10.428, 11.153], [3.596, 3.694, 6.603], [5.059, 10.08, 8.423], [8.881, 3.042, 11.649], [2.186, 6.85, 11.688], [8.54, 1.541, 11.956], [9.735, 0.737, 14.57], [8.601, 8.742, 16.416], [6.963, 6.134, 8.19], [6.933, 4.547, 8.481], [8.158, 0.609, 14.766], [4.485, 0.013, 5.212], [4.61, 3.989, 13.294], [4.47, 0.942, 7.727], [10.216, 3.587, 10.966], [0.477, 1.61, 7.87], [4.698, 9.013, 7.275], [1.615, 8.083, 7.062], [1.622, 7.89, 12.825], [10.193, 5.791, 9.338], [4.222, 6.594, 6.556], [8.542, 6.171, 12.083], [7.668, 3.674, 10.772], [10.227, 4.294, 7.212], [6.672, 10.283, 8.589], [3.304, 9.225, 10.865], [1.257, 1.904, 12.475], [5.058, 1.201, 6.21], [8.789, 3.77, 13.123], [3.952, 9.093, 5.811], [10.01, 10.47, 9.659], [4.401, 7.62, 5.275], [2.312, 8.982, 5.853], [0.42, 6.954, 6.989], [7.565, 5.503, 14.585], [8.428, 6.353, 7.488], [4.173, 3.28, 9.694], [5.656, 6.439, 7.298], [4.62, 1.467, 18.275], [4.059, 3.789, 8.15], [2.583, 1.437, 11.766], [3.236, 2.208, 10.486], [7.095, 3.211, 9.33], [4.502, 2.638, 5.759], [7.608, 0.792, 7.69], [0.862, 3.185, 7.687], [8.03, 2.126, 8.562], [7.145, 6.709, 11.375], [4.065, 8.961, 12.259], [0.544, 4.688, 10.161], [9.959, 5.845, 7.728], [2.048, 3.235, 6.587], [7.285, 10.205, 13.653], [10.395, 0.1, 8.124], [7.047, 6.826, 9.738], [1.39, 3.783, 9.114], [3.802, 5.15, 5.954], [4.403, 9.695, 9.812], [3.784, 1.277, 12.943], [8.996, 0.065, 7.261], [10.2, 5.607, 14.184], [4.56, 5.077, 12.141], [0.916, 9.347, 7.863], [8.738, 5.364, 13.505], [5.655, 2.576, 9.778], [2.577, 7.821, 10.432], [6.688, 1.162, 6.374], [1.356, 5.56, 11.254], [2.917, 7.122, 7.471], [6.006, 5.744, 11.947], [3.659, 7.615, 21.285], [1.405, 3.765, 20.149], [9.278, 2.549, 19.871], [6.778, 0.321, 24.788], [7.181, 6.041, 16.469], [7.298, 1.931, 15.044], [8.708, 6.098, 23.147], [4.929, 8.455, 19.021], [2.969, 3.551, 18.095], [9.972, 4.057, 22.406], [6.092, 3.396, 17.329], [5.349, 6.678, 20.141], [0.69, 6.693, 15.584], [10.454, 5.885, 19.707], [2.515, 1.468, 18.856], [2.832, 8.66, 19.634], [0.208, 2.463, 21.336], [5.306, 5.898, 23.657], [5.257, 5.988, 16.542], [5.599, 2.482, 21.93], [6.596, 8.373, 20.821], [3.619, 9.489, 23.615], [9.318, 0.799, 18.633], [10.377, 5.987, 21.802], [7.645, 7.676, 22.441], [9.671, 9.489, 17.602], [1.452, 4.985, 16.414], [8.102, 7.644, 17.59], [6.691, 4.899, 24.631], [9.864, 8.292, 15.433], [0.411, 7.598, 22.911], [5.538, 9.94, 23.597], [5.839, 10.029, 20.034], [9.119, 7.532, 20.999], [7.452, 2.764, 22.698], [6.235, 6.128, 21.881], [3.927, 2.491, 20.592], [4.039, 5.089, 20.134], [2.03, 2.561, 22.532], [0.93, 8.473, 20.183], [2.783, 0.632, 22.36], [6.104, 7.968, 23.767], [6.984, 0.202, 18.59], [9.799, 7.865, 19.046], [0.66, 1.391, 17.985], [6.424, 0.353, 21.98], [4.664, 4.184, 22.634], [6.443, 2.88, 20.083], [3.552, 6.629, 24.159], [2.881, 4.127, 21.578], [4.962, 8.214, 14.415], [7.9, 3.711, 18.712], [8.587, 9.355, 23.058], [9.931, 0.889, 22.502], [2.498, 7.461, 15.176], [8.943, 2.485, 24.737], [6.442, 5.359, 19.055], [1.879, 5.724, 22.125], [4.499, 1.375, 23.184], [1.572, 5.31, 18.46], [2.828, 6.862, 18.617], [8.22, 1.013, 23.618], [2.434, 1.924, 15.257], [10.218, 9.389, 21.832], [8.345, 4.14, 23.832], [8.589, 4.918, 17.36], [1.503, 0.963, 20.575], [3.856, 10.278, 20.721], [2.502, 7.756, 22.915], [1.497, 9.688, 22.663], [6.295, 1.402, 16.959], [4.838, 3.581, 18.964], [7.84, 10.237, 16.152], [0.345, 2.967, 14.484], [0.455, 7.038, 17.557], [4.259, 8.127, 16.737], [9.286, 9.927, 20.094], [6.944, 8.136, 12.167], [10.198, 10.332, 11.87], [6.172, 2.102, 12.84], [7.338, 7.971, 15.354], [2.844, 9.938, 14.566], [3.23, 8.374, 13.739], [3.836, 4.188, 15.673], [3.484, 6.272, 12.521], [4.901, 0.972, 15.396], [6.585, 8.577, 13.832], [0.99, 10.268, 16.131], [2.635, 10.016, 18.138], [8.227, 2.109, 17.55]]}, "structure_after_r2SCAN": {"cell_angstrom": [10.5, 10.5, 30.0], "elements": "Si O O Si Si Si Si O O Si Si O Si O O O O O O Si O O Si O O O O Si O Si O Si O O O O O O Si O O O Si O Si O Si Si O Si O Si Si O O Si O O O O O O O Si O Si O O O O O O O O O O Hf O O O O O O Hf Hf O Hf Hf Hf Hf O Hf O O Hf Hf Hf O O O O O O Hf Hf O O O O O O O Hf O O Hf O O O O O Hf O Hf O O O O O O O Hf O Hf O Hf Hf O O O Hf O Hf Hf O Sr O Sr O O Sr Sr O O Ge Sr O O Ge Sr O O", "tags": "111001111100101010001101100110101000101010111000011100101001101101110101111211211211111112111211211121221121112122111221211122121221121121112211111111111111111111", "positions_angstrom": [[3.688, 0.942, 14.491], [4.182, 4.627, 10.557], [2.22, 10.448, 11.165], [3.596, 3.694, 6.603], [5.059, 10.08, 8.423], [8.904, 3.037, 11.639], [2.132, 6.83, 11.717], [8.565, 1.535, 11.923], [9.902, 0.79, 14.428], [8.799, 8.848, 16.212], [6.963, 6.134, 8.19], [6.933, 4.547, 8.481], [8.32, 0.674, 14.568], [4.485, 0.013, 5.212], [4.702, 3.986, 13.156], [4.47, 0.942, 7.727], [10.169, 3.547, 10.833], [0.477, 1.61, 7.87], [4.698, 9.013, 7.275], [1.615, 8.083, 7.062], [1.626, 7.811, 12.934], [10.214, 5.815, 9.332], [4.222, 6.594, 6.556], [8.58, 6.101, 11.991], [7.629, 3.648, 10.809], [10.227, 4.294, 7.212], [6.672, 10.283, 8.589], [3.225, 9.224, 10.824], [1.311, 2.005, 12.47], [5.058, 1.201, 6.21], [8.936, 3.766, 13.099], [3.952, 9.093, 5.811], [10.017, 10.463, 9.653], [4.401, 7.62, 5.275], [2.312, 8.982, 5.853], [0.42, 6.954, 6.989], [7.619, 5.514, 14.508], [8.428, 6.353, 7.488], [4.188, 3.27, 9.675], [5.656, 6.439, 7.298], [4.869, 1.73, 17.975], [4.059, 3.789, 8.15], [2.596, 1.466, 11.748], [3.24, 2.212, 10.448], [7.099, 3.211, 9.338], [4.502, 2.638, 5.759], [7.608, 0.792, 7.69], [0.862, 3.185, 7.687], [8.03, 2.126, 8.562], [7.22, 6.726, 11.308], [4.08, 8.913, 12.143], [0.534, 4.686, 10.149], [9.959, 5.845, 7.728], [2.048, 3.235, 6.587], [7.473, 10.229, 13.481], [10.395, 0.1, 8.124], [7.072, 6.85, 9.688], [1.39, 3.783, 9.114], [3.802, 5.15, 5.954], [4.324, 9.687, 9.765], [3.84, 1.246, 12.855], [8.996, 0.065, 7.261], [10.267, 5.675, 14.076], [4.615, 5.109, 12.045], [0.916, 9.347, 7.863], [8.804, 5.36, 13.448], [5.662, 2.552, 9.756], [2.426, 7.84, 10.46], [6.688, 1.162, 6.374], [1.326, 5.518, 11.286], [2.917, 7.122, 7.471], [6.002, 5.884, 11.897], [3.969, 7.825, 21.019], [1.702, 3.986, 19.881], [9.586, 2.718, 19.613], [7.084, 0.535, 24.517], [7.346, 6.127, 16.423], [7.467, 2.005, 14.815], [9.014, 6.312, 22.877], [5.218, 8.659, 18.778], [3.235, 3.796, 17.822], [10.278, 4.271, 22.136], [6.422, 3.619, 17.06], [5.684, 6.887, 19.86], [0.879, 6.82, 15.306], [10.715, 6.079, 19.452], [2.775, 1.692, 18.542], [3.113, 8.852, 19.385], [0.514, 2.67, 21.085], [5.612, 6.112, 23.387], [5.408, 6.166, 16.52], [5.895, 2.716, 21.656], [6.909, 8.576, 20.554], [3.925, 9.703, 23.345], [9.578, 0.97, 18.386], [10.68, 6.198, 21.554], [7.951, 7.89, 22.171], [9.872, 9.651, 17.362], [1.565, 5.088, 16.174], [8.345, 7.781, 17.428], [6.997, 5.113, 24.361], [10.051, 8.417, 15.202], [0.717, 7.812, 22.641], [5.844, 10.154, 23.327], [6.126, 10.221, 19.81], [9.421, 7.739, 20.748], [7.758, 2.978, 22.427], [6.539, 6.337, 21.603], [4.232, 2.715, 20.313], [4.386, 5.31, 19.864], [2.336, 2.775, 22.262], [1.21, 8.678, 19.916], [3.089, 0.846, 22.089], [6.41, 8.182, 23.497], [7.24, 0.442, 18.376], [10.071, 8.038, 18.797], [0.904, 1.572, 17.703], [6.73, 0.567, 21.71], [4.97, 4.398, 22.364], [6.732, 3.147, 19.812], [3.858, 6.843, 23.889], [3.188, 4.344, 21.297], [5.196, 8.186, 14.214], [8.237, 3.868, 18.465], [8.893, 9.569, 22.788], [10.237, 1.103, 22.232], [2.853, 7.316, 15.065], [9.249, 2.699, 24.466], [6.832, 5.613, 18.744], [2.185, 5.938, 21.854], [4.805, 1.589, 22.913], [1.806, 5.513, 18.194], [3.054, 7.074, 18.374], [8.526, 1.227, 23.348], [2.625, 1.897, 15.208], [10.524, 9.599, 21.572], [8.651, 4.354, 23.562], [8.94, 5.073, 17.129], [1.808, 1.194, 20.287], [4.157, 10.481, 20.47], [2.808, 7.97, 22.645], [1.803, 9.902, 22.393], [6.55, 1.587, 16.721], [5.126, 3.815, 18.66], [7.977, 10.314, 15.961], [0.475, 3.062, 14.574], [0.722, 7.237, 17.28], [4.527, 8.4, 16.524], [9.57, 10.134, 19.856], [7.153, 8.189, 12.023], [10.205, 10.33, 11.871], [6.2, 2.031, 12.683], [7.561, 8.011, 15.202], [3.092, 9.88, 14.539], [3.427, 8.31, 13.667], [3.968, 4.542, 15.44], [3.492, 6.254, 12.456], [5.135, 0.959, 15.204], [6.805, 8.602, 13.688], [1.187, 10.351, 15.952], [2.92, 10.218, 17.892], [8.519, 2.272, 17.273]]}, "run_times": ["melt and quench of 2 cells with the learned potential PET-MAD, 64 runs (162 atoms): 2,434 to 6,188 s each on 4 vCPUs (AMD EPYC, Intel Xeon).", "r²SCAN relaxation, 128 runs (162 atoms): 106 to 1,242 s each on 16 vCPUs (AMD EPYC, Intel Xeon).", "HSE06 single point, 4 runs (162 atoms): 413 to 866 s each on 16 vCPUs (AMD EPYC, Intel Xeon)."]}